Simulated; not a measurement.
{"formula": "Li2TaNbO6", "space_group": "R3", "property": "point defect", "of": {"defect": "Li on Ta's site"}, "method": {"name": "r²SCAN supercell at one k-point, searched from several starting structures in PBEsol, corrected for its size, and set against HSE06's band edges, with the energies of the states that are stable or nearly so from a larger supercell of 190 atoms", "program": "VASP 6.6.1, with our DFT code for the band edges and the permittivity, and pydefect 0.10.1 for the correction", "known_error": "This sort of defect wasn't checked systematically, but donors' levels deeper than 0.1 eV were 0.4 eV from measured ones on average, and anion vacancies' 0.6 eV; formation energies were 0.5 eV off for Schottky and Frenkel pairs, nearly all in halides, and a like calculation of neutral oxygen vacancies was 0.8 eV off; those tests had no larger supercell."}, "notes": ["Charges from +4 to −4 were calculated, in a supercell of 80 atoms whose images lie 10.3 Å apart. There, at one mean-value k-point, away from Γ, VASP relaxed 59 defect structures with PBEsol, and then, with r²SCAN, the best at each charge that the defect held. A relaxation stops, often at its first step in the second functional, once it is predicted to gain under 4 meV more in the first or 8 meV in the second, and that gain is counted. One that runs out of steps may have up to 50 meV left. The size correction (after Kumagai and Oba) uses a static permittivity of 29 to 41 by axis.", "The remaining notes are on the crystal's structure and ground state.", "In a wide-gap oxide of Ti, V, Nb, Ta, Mo or W, the gap in r²SCAN is typically 0 to 15% below the measured edge of absorption, by our tests."], "caution": "Some of these results are doubtful; see the notes after them.", "structure": {"cell": {"a": 5.136, "c": 13.84}, "sites": [["Li", "3a", 0, 0, 0], ["Li", "3a", 0, 0, 0.4965], ["Ta", "3a", 0, 0, 0.7152], ["Nb", "3a", 0, 0, 0.2159], ["O", "9b", 0.0456, 0.3437, 0.7814], ["O", "9b", 0.0466, 0.7029, 0.2817]], "relaxed_in": "r²SCAN", "starting_structure": "an ordered model of a disordered alloy, made by putting other elements into a structure from the Materials Project or the Crystallography Open Database and relaxing it with the learned potential PET-OMat"}, "values": {"host_band_gap_eV": 5.1, "stable_charges": [1, 0, -4], "further_charges_may_be_stable": true, "transition_levels": [{"charges": "+1/0", "above_valence_band_eV": 1.74, "below_conduction_band_eV": 3.37}, {"charges": "0/-4", "above_valence_band_eV": 1.99, "below_conduction_band_eV": 3.11}], "formation_energy_with_fermi_level_at_valence_band_top_eV": {"+1": 3.4, "0": 5.14, "-1": 7.28, "-2": 9.96, "-4": 13.11}, "formation_energy_with_fermi_level_in_mid_gap_eV": 2.9, "growth_for_these_energies": {"favours_the_defect": "most", "chemical_potentials_from_elements_at_0_K_eV": {"Li": -2.97, "Ta": -8.46}, "in_equilibrium_with": ["O₂ gas at 1000 K and 1 bar", "solid Li₃NbO₄ from the Materials Project"]}, "opposite_growth": {"chemical_potentials_from_elements_at_0_K_eV": {"Li": -2.01, "Ta": -2.06}, "in_equilibrium_with": ["solid LiTaO₃ from the Materials Project", "solid LiNb₃O₈ from the Materials Project", "solid LiNbO₂ from the Materials Project"], "adds_to_formation_energy_eV": 5.45}, "unpaired_electrons": {"+1": 1, "0": 0, "-4": 0}}, "ground_state": {"method": "r²SCAN", "program": "our DFT code", "energy_above_hull_meV_per_atom": 2, "magnetic_order": "none"}, "notes_on_the_results": {"notes": ["Aligned by the mean electrostatic potential, HSE06's valence-band top lies 0.72 eV below r²SCAN's, and its conduction-band bottom 0.34 eV above r²SCAN's, whose gap is 4.03 eV with the supercell's settings. These values leave out spin–orbit coupling, which narrows the ground state's gap by 0.07 eV. Unless it is said below, a deep level stays put while those edges move, so its depth changes by that edge's shift.", "With r²SCAN, VASP also relaxed the states that are stable or nearly so in a larger supercell, of 190 atoms whose images lie 13.7 Å apart, and corrected them likewise. That changed their energies by +0.05 eV at +1, −0.02 eV at 0, −0.02 eV at −1, +0.02 eV at −2 and +0.18 eV at −4. The results include those changes, while the structures, the relaxation that follows a capture and any other state's energy are the first cell's. Counting from the valence-band top, the first cell alone gave (+1/0) at 1.81 eV; (0/−4) at 1.94 eV. A still larger cell might move the formation energy by up to as much again, either way.", "The level (0/−4) takes more than one electron at once (negative U), and there the charge −1 lies 0.15 eV higher, −2 lies 0.84 eV higher and −3 lies 0.59 eV higher with its hole self-trapped (and its self-interaction taken out).", "At a charge of −4, it has 6 O at 2.06 to 2.11 Å and 1 Li at 2.45 Å, where Ta had 6 O at 1.90 to 2.10 Å, and one Li atom has moved 1.6 Å towards the defect's site. At a charge of 0, it has 6 O at 1.88 to 2.10 Å, where Ta had 6 O at 1.90 to 2.10 Å, and lies 0.5 Å off the site, and one O atom has moved 1.8 Å off its site. At a charge of +1, with one unpaired electron and 90% of the atoms' spin on three O, it has 5 O at 1.82 to 2.14 Å, where Ta had 6 O at 1.90 to 2.10 Å (of which 1 O is now 2.22 Å away), and lies 0.7 Å off the site, and one O atom has moved 1.8 Å off its site.", "These energies put the crystal 2 meV per atom above its competing phases of other formulas, which is within the functional's error, so it is taken as level with them, which narrows the chemical potentials' range or fixes them.", "At a charge of 0 the defect can capture an electron from the conduction-band bottom, which frees 2.96 eV. Its luminescence isn't settled, since with the atoms held the charge of −1 didn't stay on the defect, so these numbers are only for information. The atoms then move, by 7.5 amu^½ Å in mass-weighted distance, and give 2.83 eV to phonons, so the emission peaks at 0.12 eV. Of that relaxation, 0.26 eV is the correction for the cell's size, mostly for the ions' polarisation beyond it. The motion and its forces are only those within the cell. By the forces that set off that motion, the phonons' mean energy is 15 meV, and so the Huang–Rhys factor is 189. That makes the band 0.49 eV wide at half its height in the cold, and 0.91 eV at 300 K. The two states' parabolas cross 0.00 eV up, which is the classical barrier to capture without light. Any error in HSE06's gap passes into these energies. This capture is at the level (0/−1), 2.14 eV above the valence-band top and 2.96 eV below the conduction-band bottom. That isn't among the levels above, since the state at a charge of −1 misses being stable by 0.15 eV where it comes nearest. In that state, with one unpaired electron and 93% of the atoms' spin on two O, it has 5 O at 1.90 to 2.01 Å, where Ta had 6 O at 1.90 to 2.10 Å (of which 1 O is now 2.39 Å away), and lies 0.5 Å off the site, and one O atom has moved 0.9 Å off its site.", "These further numbers aren't settled. States at a charge of +3 and +2 aren't counted, since this method can't put a further, loosely held hole on the same footing as the trapped first one. If they are counted, then by r²SCAN's own states, at +4, +3, +2, +1, 0, −1, −2 and −4, without the trapped one, (+3/+2) lies 0.53 eV above the valence-band top, and (+2/+1) lies 0.74 eV above the valence-band top.", "With the Fermi level at the valence-band top, the formation energy is 11.70 eV at a charge of −3. By these runs that charge is never stable.", "O₂ is taken as no richer than at 1000 K and 1 bar, and all else is at 0 K. With the Fermi level less than 1.82 eV below the conduction-band bottom its energy is below zero, so it would form until it had pushed the Fermi level back.", "This Li has no valence electron left to give once the defect's charge is −4, so at 0 the further holes are on the host's atoms, some of which may have formed a new bond. Only the nearest neighbours are listed, so longer bonds may be left out. In such a compound of Nb and Ta, HSE06's gap may be too wide as well as too narrow, and the levels' depths err with it. The edges' error also passes into the formation energies of charged states, and of those with a shallow or localised carrier."]}, "run_times": {"this_property": ["Our DFT code, r²SCAN single point (10 atoms, 98 k-points): 5 s on 4 vCPUs (AMD EPYC).", "Our DFT code, HSE06 single point with band energies (10 atoms, 4×4×4 k-mesh, bands at 6 k-points): 18 s on 16 vCPUs (AMD EPYC).", "Our DFT code, r²SCAN single point with band energies (10 atoms, 6×6×6 k-mesh, bands at 4 k-points): 12 s on 4 vCPUs (Intel Xeon Platinum 8488C).", "Our DFT code, r²SCAN DFPT Γ-point phonons, permittivity and Born charges with their ground state (10 atoms, 98 k-points, further k-points of its own for the field's response): 14 s on 16 vCPUs (AMD EPYC).", "pydefect, finite-size charge corrections, 68 runs: 1 to 5 s each on 4 vCPUs (AMD EPYC), summing to 3.1 min.", "Its runs, timed or not, include those on the perfect crystal, and any on an element, but not those behind its hull of competing phases."]}}